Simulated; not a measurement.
{"formula": "Cd2PbAs2", "space_group": "P-3m1", "property": "relaxed structure and formation energy", "method": {"name": "r²SCAN+rVV10", "program": "dft"}, "notes": ["A learned potential took the relaxation's first steps, and DFT finished it. No distortion of lower symmetry was looked for, except any that an order of spins or orbitals brings, so the crystal may be unstable against one.", "The hull is built from a list of measured and predicted phases of these elements, in the same method. Most of those were relaxed by a learned potential and then loosely by DFT, which in a few left the potential's cell as it was.", "Without spin–orbit coupling, which lowers free atoms of Tl, Pb, Bi and Po, the cohesive energy is too high.", "The formation energy is relative to hcp Cd, fcc Pb and grey As.", "Our list of phases has no other structure of this formula, so none was compared."], "caution": "Some of these results are doubtful; see the notes after them.", "values": {"formation_energy_eV_per_atom": -0.166, "energy_above_hull_meV_per_atom": 0, "cohesive_energy_eV_per_atom": 2.54, "band_gap_eV": 0.0, "states_at_fermi_level_per_eV_per_atom": 0.009, "unenhanced_sommerfeld_coefficient_mJ_per_K2_per_mol_of_atoms": 0.02, "density_g_per_cm3": 7.74, "volume_Å3_per_atom": 24.98, "magnetic_order": "none", "formation_energy_with_spin_orbit_eV_per_atom": -0.131, "band_gap_with_spin_orbit_eV": 0.0, "states_at_fermi_level_with_spin_orbit_per_eV_per_atom": 0.014, "dimensions_of_bonding": 3, "is_polar": false, "nearest_neighbours_Å": {"Cd–As": 2.72, "Pb–As": 3.12}, "neighbours": {"Cd": "4 As (3 at 2.72 and 1 at 2.84 Å) and 3 Cd at 3.21 Å [CdAs₄ tetrahedron]", "Pb": "6 As at 3.12 Å [PbAs₆ octahedron]", "As": "4 Cd (3 at 2.72 and 1 at 2.84 Å) and 3 Pb at 3.12 Å"}, "shortest_distances_of_other_pairs_Å": {"Cd–Pb": 3.71}, "lowest_mixture_of_other_formulas": [{"formula": "Cd3As2", "space_group": "I4_1/acd", "share_of_atoms": 0.667, "formation_energy_eV_per_atom": -0.152, "structure_is_from": "the Materials Project"}, {"formula": "Pb3As2", "space_group": "R-3m", "share_of_atoms": 0.333, "formation_energy_eV_per_atom": -0.105, "structure_is_from": "Alexandria"}], "energy_above_that_mixture_meV_per_atom": -29}, "structure": {"cell": {"a": 4.449, "c": 7.285}, "sites": [["Cd", "2d", "1/3", "2/3", 0.3676], ["Pb", "1a", 0, 0, 0], ["As", "2d", "1/3", "2/3", 0.7568]], "relaxed_in": "r²SCAN+rVV10", "before_relaxation": {"source": "a guess, made by putting other elements into another crystal's structure, and relaxing or resizing it with learned potentials", "space_group": "P-3m1", "cell": {"a": 4.454, "c": 7.412}, "sites": [["Cd", "2d", "1/3", "2/3", 0.3685], ["Pb", "1a", 0, 0, 0], ["As", "2d", "1/3", "2/3", 0.755]]}}, "notes_on_the_results": {"notes": ["The values with spin–orbit coupling rest on a further run, with no atom moved. All the others leave it out. In our tests on four compounds of Pb, formation energies lay 0.12 eV per atom below measured enthalpies on average without the coupling, and 0.03 below with it. The coupling's change in the states at the Fermi level is only rough, above all near a band's edge, since its tetrahedra aren't corrected for the bands' curvature. The states vary steeply with energy near the Fermi level, so their average can be far from the density at that level itself.", "The states at the Fermi level are averaged over about 0.1 eV. The mesh of k-points doesn't resolve so few, so they and the Sommerfeld coefficient are only rough.", "Through its 4 As, Cd shares edges with 3 Cd and 3 Pb, and corners with 6 Cd (Cd–As–Cd 110°) and 6 Pb. Through its 6 As, Pb shares edges with 6 Cd and 6 Pb, and corners with 12 Cd.", "The relaxed crystal is itself among the listed phases, one built by analogy with a form of SrCd₂As₂.", "No lower state came from starting with parallel spins.", "Any gap is under 0.05 eV, as the valence and conduction bands touch or nearly do.", "With spin–orbit coupling it has no gap, as the valence and conduction bands touch.", "Its bands, in r²SCAN+rVV10, touch or overlap only slightly, and that functional can close a real gap."], "on_the_method": {"known_error": "On compounds with a large volume per atom in our tests, it missed measured formation enthalpies by 0.06 eV per atom and volumes by 1.7% on average. Its competing phases and elements may have used any of our builds. Put on one zero, their energies agreed within 0.13 meV per atom in nine of ten, but about one magnetic run in fifty ended in another state."}}, "run_times": {"relaxation_and_ground_state": ["The learned potential PET-MAD, first guess at the structure, which DFT may not use (5 atoms): 14 s on 4 vCPUs (AMD EPYC).", "r²SCAN+rVV10 single point, 5 runs (5 atoms): from 6 s (288 k-points, light settings) to 11 s (576 k-points) on 4 vCPUs (Intel Xeon), summing to 43 s.", "r²SCAN+rVV10 relaxation, 2 runs (5 atoms): 14 s (196 k-points, 6 steps) and 17 s (375 k-points, 5 steps) on 4 vCPUs (Intel Xeon).", "r²SCAN+rVV10 relaxation (5 atoms, 847 k-points, 3 steps): 7 s on 16 vCPUs (Intel Xeon).", "r²SCAN+rVV10 single point with band energies, 2 runs (5 atoms, 450 k-points): 10 s (bands at 238 k-points) and 22 s (bands at 680 k-points) on 16 vCPUs (Intel Xeon).", "r²SCAN+rVV10 single point with band energies, 2 runs (5 atoms, 450 k-points): 9 s (bands at 15 k-points) and 12 s (bands at 54 k-points) on 4 vCPUs (Intel Xeon).", "r²SCAN+rVV10 single point with density of states (5 atoms, 196 k-points, 1,568-point k-mesh for the density of states): 29 s on 4 vCPUs (Intel Xeon).", "r²SCAN+rVV10+SOC single point with density of states (5 atoms, 196 k-points, 1,568-point k-mesh for the density of states): 7 s on 16 vCPUs (AMD EPYC).", "r²SCAN+rVV10+SOC single point with band energies (5 atoms, 196 k-points, bands at 10 k-points): 8 s on 16 vCPUs (Intel Xeon).", "Together these used 24 vCPU-minutes."]}}